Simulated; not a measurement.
{"formula": "Y3Ni2", "space_group": "R-3", "property": "relaxed structure and formation energy", "method": {"name": "r²SCAN", "program": "dft", "known_error": "On alloys and other crystals with few anions or none in our tests, it missed measured formation enthalpies by 0.05 eV per atom and volumes by 1.5% on average. Its competing phases and elements may have used any of our builds. Put on one zero, their energies agreed within 0.13 meV per atom in nine of ten, but about one magnetic run in fifty ended in another state."}, "notes": ["A learned potential took the relaxation's first steps, and DFT finished it. No distortion of lower symmetry was looked for, except any that an order of spins or orbitals brings, so the crystal may be unstable against one.", "The hull is built from a list of measured and predicted phases of these elements, in the same method. Most of those were relaxed by a learned potential and then loosely by DFT, which in a few left the potential's cell as it was.", "In our tests the cohesive energies of 22 transition metals missed by 0.4 eV per atom on average, and a compound carries its elements' errors in proportion.", "The states at the Fermi level are averaged over about 0.1 eV.", "A label such as Y1 counts that element's sites, in the structure's order.", "The formation energy is relative to hcp Y (ferromagnetic in r²SCAN, unlike the real metal; the moments lower that metal by about 40 meV per Y atom) and ferromagnetic fcc Ni."], "structure": {"cell": {"a": 8.618, "c": 15.77}, "sites": [["Y", "3a", 0, 0, 0], ["Y", "6c", 0, 0, 0.2085], ["Y", "18f", 0.0244, 0.2582, 0.593], ["Ni", "18f", 0.0229, 0.5989, 0.5614]], "relaxed_in": "r²SCAN", "before_relaxation": {"source": "a guess, made by putting other elements into a known structure and scaling its cell", "space_group": "R-3", "cell": {"a": 8.502, "c": 16.062}, "sites": [["Y", "3a", 0, 0, 0], ["Y", "6c", 0, 0, 0.2052], ["Y", "18f", 0.0145, 0.2509, 0.5925], ["Ni", "18f", 0.0217, 0.6106, 0.5683]]}}, "values": {"formation_energy_eV_per_atom": -0.278, "energy_above_hull_meV_per_atom": 29, "cohesive_energy_eV_per_atom": 4.61, "band_gap_eV": 0.0, "states_at_fermi_level_per_eV_per_atom": 1.07, "unenhanced_sommerfeld_coefficient_mJ_per_K2_per_mol_of_atoms": 2.53, "density_g_per_cm3": 5.66, "volume_Å3_per_atom": 22.54, "magnetic_order": "none", "dimensions_of_bonding": 3, "is_polar": false, "nearest_neighbours_Å": {"Ni–Ni": 2.48, "Y–Ni": 2.78}, "neighbours": {"Y1": "6 Ni at 2.95 Å and 8 Y (2 at 3.29 and 6 at 3.38 Å)", "Y2": "6 Ni (3 at 2.78 and 3 at 2.93 Å) and 4 Y (1 at 3.29 and 3 at 3.55 Å)", "Y3": "5 Ni (4 at 2.85 to 2.98 and 1 at 3.42 Å) and 9 Y at 3.38 to 3.83 Å", "Ni": "1 Ni at 2.48 Å and 8 Y (7 at 2.78 to 2.98 and 1 at 3.42 Å)"}, "lowest_mixture_of_other_formulas": [{"formula": "YNi", "space_group": "Pnma", "share_of_atoms": 0.6, "formation_energy_eV_per_atom": -0.374, "structure_is_from": "the Materials Project"}, {"formula": "Y3Ni", "space_group": "Pnma", "share_of_atoms": 0.4, "formation_energy_eV_per_atom": -0.206, "structure_is_from": "the Materials Project"}], "energy_above_that_mixture_meV_per_atom": 29}, "measured": ["Measured on Y3Ni2 (P41212): density 5.52 g/cm³ (X-ray density, X-ray diffraction).", "Measured on Y3Ni2 (P41212): volume 23.09 Å³/atom (diffraction)."], "notes_on_the_results": {"notes": ["Another structure of this formula, a measured one (COD 2106470) in space group P4_12_12, lies 27 meV per atom below the crystal. That structure has a formation energy of −0.305 eV per atom and 22.9 Å³ per atom, and is listed with 80 atoms in its primitive cell. On its own mesh of k-points, that structure's gap is zero in r²SCAN.", "Weak moments appear on a coarse mesh of k-points, but not on the finest."]}, "run_times": {"relaxation_and_ground_state": ["The learned potential PET-OMat, first guess at the structure, which DFT may not use (15 atoms): 14 s on 4 vCPUs (AMD EPYC).", "r²SCAN single point, 2 runs (15 atoms): 36 s (5×5×5 k-mesh, light settings) and 39 s (32 k-points, spin-polarised) on 4 vCPUs (Intel Xeon).", "r²SCAN single point, 17 runs (spin-polarised): from 15 s (15 atoms, 5×5×5 k-mesh, light settings) to 2.2 min (15 atoms, 7×7×7 k-mesh) on 16 vCPUs (Intel Xeon), summing to 12 min.", "r²SCAN relaxation, 2 runs (15 atoms, 5×5×5 k-mesh, spin-polarised, 6 steps): 61 to 64 s each on 16 vCPUs (Intel Xeon).", "r²SCAN single point with band energies (15 atoms, 162 k-points, bands at 112 k-points): 28 s on 16 vCPUs (Intel Xeon).", "Together these used 4.1 vCPU-hours."]}}